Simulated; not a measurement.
{"series": "Adatoms on two layers of pseudomorphic Al on Ru(0001)", "what_changes": "the adatom", "about": "These values are gathered from the members' own records, and the series may have further members that aren't given here. A pair of members is compared in the methods that have both. The methods disagree on it if two put it in opposite orders, each by more than any stated margin, and it's otherwise too close to tell if one is within that margin. Signs are counted likewise. A percentage is null where the mean size is within the margin. Agreement between methods doesn't show that they're right.", "quantities": [{"quantity": "barrier for hopping, in the easiest direction, in eV", "methods_and_checks": ["Plane-wave PAW in the DFT code. Sites and paths were searched on a learned potential that was corrected to each member's first method, and were converged in every semilocal one, while any hybrid's values are single points. A barrier for hopping is the highest saddle on the lowest route that was found from the adatom's lowest site to a copy of it, less that site's energy. On flat faces, mostly of metals, r²SCAN+rVV10's barriers have a median error of 26% against 87 measurements, which misses our mark of 20%. No strained, capped, alloyed or partly covered metal was among them."], "members": [{"member": "Al", "note": "Its own record lists a doubt.", "r²SCAN+rVV10": 0.097, "PBEsol": 0.077, "RPBE": 0.079}, {"member": "Co", "note": "Its own record lists a doubt.", "r²SCAN+rVV10": 0.171}, {"member": "Cu", "note": "Its own record lists a doubt.", "r²SCAN+rVV10": 0.018, "PBEsol": 0.004, "RPBE": 0.022}], "agreement": {"margin": 0.02, "all methods": {"on_each_member's_sign": {"agree": 1, "disagree": 0, "too_close_to_tell": 1}, "on_each_pair's_order": {"agree": 1, "disagree": 0}}, "PBEsol against r²SCAN+rVV10": {"on_each_member's_sign": {"agree": 1, "disagree": 0, "too_close_to_tell": 1}, "on_each_pair's_order": {"agree": 1, "disagree": 0}, "mean_difference": -0.017, "mean_absolute_difference_as_percent_of_the_mean_size": 29.6, "mean_absolute_difference_in_changes_between_members_as_percent_of_their_mean_size": 7.6}, "RPBE against r²SCAN+rVV10": {"on_each_member's_sign": {"agree": 1, "disagree": 0, "too_close_to_tell": 1}, "on_each_pair's_order": {"agree": 1, "disagree": 0}, "mean_difference": -0.007, "mean_absolute_difference_as_percent_of_the_mean_size": 19.1, "mean_absolute_difference_in_changes_between_members_as_percent_of_their_mean_size": 27.8}}}, {"quantity": "adsorption energy, in eV", "methods_and_checks": ["Plane-wave PAW in the DFT code. Sites and paths were searched on a learned potential that was corrected to each member's first method, and were converged in every semilocal one, while any hybrid's values are single points. An adsorption energy is from the clean slab and the free atom, and is negative where the atom binds. Against 26 measured adsorption energies of metal atoms, nearly all on metals, r²SCAN+rVV10's median error is 26% (0.53 eV; always guessing the measured median gives 15%), and it binds too strongly in 21. That misses our mark of 10%."], "members": [{"member": "Al", "note": "Its own record lists a doubt.", "r²SCAN+rVV10": -2.717, "PBEsol": -2.799, "RPBE": -2.288}, {"member": "Co", "note": "Its own record lists a doubt.", "r²SCAN+rVV10": -2.886}, {"member": "Cu", "note": "Its own record lists a doubt.", "r²SCAN+rVV10": -2.737, "PBEsol": -2.768, "RPBE": -2.092}, {"member": "W", "note": "Its own record lists a doubt.", "r²SCAN+rVV10": -3.601, "PBEsol": -4.702, "RPBE": -3.579}], "agreement": {"margin": 0.02, "all methods": {"on_each_member's_sign": {"agree": 3, "disagree": 0}, "on_each_pair's_order": {"agree": 2, "disagree": 0, "too_close_to_tell": 1}}, "PBEsol against r²SCAN+rVV10": {"on_each_member's_sign": {"agree": 3, "disagree": 0}, "on_each_pair's_order": {"agree": 2, "disagree": 0, "too_close_to_tell": 1}, "mean_difference": -0.405, "mean_absolute_difference_as_percent_of_the_mean_size": 13.4, "mean_absolute_difference_in_changes_between_members_as_percent_of_their_mean_size": 121.0}, "RPBE against r²SCAN+rVV10": {"on_each_member's_sign": {"agree": 3, "disagree": 0}, "on_each_pair's_order": {"agree": 2, "disagree": 0, "too_close_to_tell": 1}, "mean_difference": 0.365, "mean_absolute_difference_as_percent_of_the_mean_size": 12.1, "mean_absolute_difference_in_changes_between_members_as_percent_of_their_mean_size": 70.5}}}]}